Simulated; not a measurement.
{"formula": "Mn2Sn(PO4)3", "space_group": "R-3c", "property": "electric field gradients and quadrupole couplings", "method": {"name": "r²SCAN+U (U = 1.7 eV on Mn)", "program": "dft", "known_error": "In our tests on 74 crystals, none a known magnet or with a U, 83 quadrupole couplings lay typically 10% from the measured ones, but small ones can be far off, and in four salts with nearly degenerate d orbitals Fe's Mössbauer splittings were mostly 1.6 to 3 times too large."}, "notes": ["The gradients are for atoms at rest. Vzz is the tensor's principal value of largest size. A coupling is the size of eQVzz/h, for the isotope's tabulated quadrupole moment Q (Stone, IAEA, INDC(NDS)-0833, 2021). A site's number counts its element's sites in the structure's order.", "Spin–orbit coupling is left out, which can move the gradients at and beside Sn. In our tests it moved some heavy elements' by next to nothing, and Bi's in Bi₂Se₃ by over half.", "The remaining notes are on the crystal's structure and ground state.", "r²SCAN+U can choose the wrong magnetic order, or give one to a crystal that really has none."], "caution": "Some of these results are doubtful; see the notes after them.", "values": {"sites": {"Mn": {"Vzz_1e21_V_per_m2": 3.98, "asymmetry": 0.96, "Vzz_axis": "at 45° to its shortest bond (to O)", "isotope": "55Mn", "quadrupole_coupling_size_MHz": 31.7, "highest_NQR_line_MHz": 8.45}, "Sn": {"Vzz_1e21_V_per_m2": -7.83, "asymmetry": 0.88}, "P": {"Vzz_1e21_V_per_m2": -3.88, "asymmetry": 0.9}, "O1": {"Vzz_1e21_V_per_m2": 12.5, "asymmetry": 0.55, "isotope": "17O", "quadrupole_coupling_size_MHz": 7.74, "highest_NQR_line_MHz": 2.21}, "O2": {"Vzz_1e21_V_per_m2": 9.99, "asymmetry": 0.32, "isotope": "17O", "quadrupole_coupling_size_MHz": 6.19, "highest_NQR_line_MHz": 1.82}}}, "structure": {"cell": {"a": 8.71, "c": 20.425}, "sites": [["Mn", "12c", 0, 0, 0.1511], ["Sn", "6b", 0, 0, 0], ["P", "18e", 0.3027, 0, 0.25], ["O", "36f", 0.0012, 0.1716, 0.9277], ["O", "36f", 0.0107, 0.2147, 0.3116]], "relaxed_in": "r²SCAN+U (U = 1.7 eV on Mn)", "starting_structure": "a calculated one from the Alexandria database"}, "ground_state": {"method": "r²SCAN+U", "program": "dft", "energy_above_hull_meV_per_atom": 112, "magnetic_order": "ferromagnetic", "kind_of_order_is_decided_in_this_method": false}, "notes_on_the_results": {"notes": ["By Löwdin's projections, Mn's d orbitals hold 5.06 electrons, and dxy + dx²−y² − (dxz + dyz)/2 − dz² is +0.09, with z along the axis of Vzz. These counts move charge from anions to cations, so they compare only between sites with like neighbours, and to about 0.03 electron. A positive imbalance makes Vzz more positive, but uneven p orbitals, which aren't counted, often outweigh it.", "At Sn, P, O1 and O2, a coarser mesh of k-points may change the gradient by up to a quarter, or by 0.04 × 10²¹ V/m² where it is small.", "The gradients are those of the magnetic state, whose order, uneven filling of the orbitals or slight distortion can give a site a gradient or an asymmetry that the structure's symmetry forbids. Where it makes a site's atoms differ, the largest is given. Vzz runs from −3.88 to +3.42 at P, from +11.1 to +12.5 at O1 and from +9.34 to +9.99 at O2. An NQR line leaves out the hyperfine field of that order, which would split it.", "Where the asymmetry is near 1, Vzz's sign and axis say little.", "The remaining notes are on the crystal's structure and ground state.", "A distortion to a lower symmetry strains the crystal by up to 1.4% and shifts atoms by up to 0.07 Å, which is averaged out in the structure that is given.", "The electrons with a U may settle in several states, and this is the lowest that a search found in this cell.", "The ground state's Fermi level lies about 0.3 eV below a gap of about 1.3 eV, with 2 holes between them for every 36 atoms.", "The crystal comes out as a metal with its U, which suits insulators: a U favours moments, and an order of charges or orbitals that would open a gap can be missed."]}, "run_times": {"this_property": ["r²SCAN+U single point with electric field gradients, 2 runs (36 atoms, spin-polarised): 80 s (5×5×5 k-mesh) and 1.7 min (6×6×6 k-mesh) on 16 vCPUs (AMD EPYC).", "r²SCAN+U single point (36 atoms, 192 k-points, spin-polarised): 2.4 min on 16 vCPUs (AMD EPYC).", "Together these used 86 vCPU-minutes."]}}